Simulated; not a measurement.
{"formula": "SrCaTi2N4", "space_group": "P4mm", "property": "band gap", "method": {"name": "HSE06, without phonons or spin–orbit coupling, but for the values that name the coupling", "program": "dft", "known_error": "In our tests on 150 semiconductors to which it gave 1 to 4 eV, HSE06 missed the measured gap by 0.3 eV on average, and was up to about 1 eV too narrow in ionic ones."}, "structure": {"cell": {"a": 3.834, "c": 7.605}, "sites": [["Sr", "1a", 0, 0, 0], ["Ca", "1b", 0.5, 0.5, 0.3117], ["Ti", "1a", 0, 0, 0.5708], ["Ti", "1b", 0.5, 0.5, 0.7496], ["N", "1a", 0, 0, 0.3311], ["N", "1b", 0.5, 0.5, 0.9914], ["N", "2c", 0.5, 0, 0.6618]], "relaxed_in": "r²SCAN", "starting_structure": "a calculated one from the Open Quantum Materials Database"}, "values": {"band_gap_eV": 1.94, "gap_type": "direct", "valence_top_at": "Γ", "conduction_bottom_at": "Γ", "least_direct_gap_eV": 1.94, "band_gap_with_spin_orbit_eV": 1.92}, "ground_state": {"method": "r²SCAN", "program": "dft", "energy_above_hull_meV_per_atom": 10, "band_gap_eV": 1.17, "magnetic_order": "none"}, "notes_on_the_results": {"notes": ["The gap with spin–orbit coupling is HSE06's, less the 0.02 eV that the coupling takes from the gap in r²SCAN on this structure."]}, "run_times": {"this_property": ["HSE06 single point with band energies (8 atoms, 128 k-points, bands at 3 k-points): 23 s on 16 vCPUs (AMD EPYC).", "r²SCAN+SOC single point with band energies (8 atoms, 72 k-points, with a search for the band edges over many further k-points): 18 s on 16 vCPUs (AMD EPYC).", "Together these used 11 vCPU-minutes.", "Of these, the runs added for a study of the band edges with spin–orbit coupling (methods run: r²SCAN+SOC) used 4.8 vCPU-minutes.", "A calculation may also rest on runs that weren't added for it."]}}